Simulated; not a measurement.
{"formula": "Ra2AmIrO6", "space_group": "Fm-3m", "property": "electric field gradients and quadrupole couplings", "method": {"name": "r²SCAN", "program": "dft", "known_error": "In our tests on 74 crystals, none a known magnet or with a U, 83 quadrupole couplings lay typically 10% from the measured ones, but small ones can be far off, and in four salts with nearly degenerate d orbitals Fe's Mössbauer splittings were mostly 1.6 to 3 times too large."}, "notes": ["The gradients are for atoms at rest. Vzz is the tensor's principal value of largest size. A coupling is the size of eQVzz/h, for the isotope's tabulated quadrupole moment Q (Stone, IAEA, INDC(NDS)-0833, 2021).", "Spin–orbit coupling is left out, which can move the gradients at and beside Am and Ir. In our tests it moved some heavy elements' by next to nothing, and Bi's in Bi₂Se₃ by over half.", "The gradients are those of the magnetic state, whose order, uneven filling of the orbitals or slight distortion can give a site a gradient or an asymmetry that the structure's symmetry forbids. Where it makes a site's atoms differ, the largest is given. An NQR line leaves out the hyperfine field of that order, which would split it.", "The remaining notes are on the crystal's structure and ground state.", "Nearly all the compounds of Am and Ra from which the hull is built are copies of like elements' compounds, so a missing competing phase is likelier than usual.", "A partly filled 5f shell has several states in r²SCAN, and a calculation can end in one that is up to 0.1 eV per atom above the lowest, with another gap and another ranking of the magnetic orders. In our tests against measurement, r²SCAN bound trivalent americium too weakly, by about 0.8 eV for each Am atom, and tetravalent by 0.4. So it can make americium divalent where it really isn't.", "The ground state's moments on americium are the spins alone, without the orbital moments that spin–orbit coupling brings. In trivalent americium, the usual kind, the orbital moment cancels the spin, so americium may really have no moment.", "r²SCAN puts the filled 5f levels of americium too high and the empty ones too low, which can close a gap, and then makes its magnetic order unreliable.", "Without a U, r²SCAN can turn an insulating oxide or halide with moments into a metal.", "The magnetic orders were compared without spin–orbit coupling, which is strong on Ir, and can change which is lowest.", "r²SCAN can give a metal moments that are too large, or that the real one lacks, and can choose the wrong order."], "structure": {"cell": {"a": 8.501}, "sites": [["Ra", "8c", 0.25, 0.25, 0.25], ["Am", "4a", 0, 0, 0], ["Ir", "4b", 0.5, 0.5, 0.5], ["O", "24e", 0.2651, 0, 0]], "relaxed_in": "r²SCAN", "starting_structure": "a guess, made by putting other elements into another crystal's structure, with its cell estimated from like compounds, by learned potentials and a fit to DFT's volumes"}, "values": {"sites": {"Ra": {"Vzz_1e21_V_per_m2": 0.0}, "Am": {"Vzz_1e21_V_per_m2": 0.0}, "Ir": {"Vzz_1e21_V_per_m2": 0.0}, "O": {"Vzz_1e21_V_per_m2": 7.6, "asymmetry": 0.0, "Vzz_axis": "along ⟨100⟩ (towards a neighbouring Ir)", "isotope": "17O", "quadrupole_coupling_size_MHz": 4.7, "highest_NQR_line_MHz": 1.41}}}, "ground_state": {"method": "r²SCAN", "program": "dft", "energy_above_hull_meV_per_atom": 3, "magnetic_order": "ferrimagnetic"}, "notes_on_the_results": {"notes": ["Among the atoms of O, Vzz lies along 3 different directions.", "By Löwdin's projections, O's p orbital along the axis of Vzz holds 1.51 electrons, and the two across it 1.69 each on average. These counts move charge from anions to cations, so they compare only between sites with like neighbours, and to about 0.03 electron. In our tests an imbalance of under 0.2 electron followed the gradient poorly."]}, "run_times": {"this_property": ["r²SCAN single point with electric field gradients, 2 runs (10 atoms, spin-polarised): 18 s (11×11×11 k-mesh) and 40 s (14×14×14 k-mesh) on 16 vCPUs.", "r²SCAN single point (10 atoms, 8×8×8 k-mesh, spin-polarised): 56 s on 4 vCPUs (Intel Xeon).", "Together these used 19 vCPU-minutes."]}}